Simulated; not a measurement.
{"formula": "RhSnS3", "space_group": "P2_1/m", "property": "electric field gradients and quadrupole couplings", "method": {"name": "r²SCAN+rVV10", "program": "dft", "known_error": "In our tests on 74 crystals, 83 quadrupole couplings of various elements lay typically 10% from the measured ones, and within 25% four times in five, though small ones can be far off."}, "notes": ["The gradients are for atoms at rest. Vzz is the tensor's principal value of largest size. A coupling is the size of eQVzz/h, for the isotope's tabulated quadrupole moment Q (Stone, IAEA, INDC(NDS)-0833, 2021). A site's number counts its element's sites in the structure's order.", "Spin–orbit coupling is left out, which can move the gradients at and beside Sn. In our tests it moved some heavy elements' by next to nothing, and Bi's in Bi₂Se₃ by over half."], "caution": "Some of these results are doubtful; see the notes after them.", "structure": {"cell": {"a": 6.312, "b": 3.631, "c": 8.632, "beta": 90.89}, "sites": [["Rh", "2e", 0.0817, 0.25, 0.1721], ["Sn", "2e", 0.4152, 0.25, 0.7982], ["S", "2e", 0.0533, 0.25, 0.6792], ["S", "2e", 0.3866, 0.25, 0.3386], ["S", "2e", 0.7887, 0.25, 0.9877]], "relaxed_in": "r²SCAN+rVV10", "starting_structure": "a calculated one from the Alexandria database"}, "values": {"sites": {"Rh": {"Vzz_1e21_V_per_m2": 3.06, "asymmetry": 0.4}, "Sn": {"Vzz_1e21_V_per_m2": -4.38, "asymmetry": 0.18}, "S1": {"Vzz_1e21_V_per_m2": -6.01, "asymmetry": 0.29, "Vzz_axis": "along c", "isotope": "33S", "quadrupole_coupling_size_MHz": 10.1, "highest_NQR_line_MHz": 5.11}, "S2": {"Vzz_1e21_V_per_m2": -3.59, "asymmetry": 0.86, "Vzz_axis": "at 45° to its shortest bond (to Rh)", "isotope": "33S", "quadrupole_coupling_size_MHz": 6.03, "highest_NQR_line_MHz": 3.37}, "S3": {"Vzz_1e21_V_per_m2": 1.72, "asymmetry": 0.92, "Vzz_axis": "along a", "isotope": "33S", "quadrupole_coupling_size_MHz": 2.88, "highest_NQR_line_MHz": 1.63}}}, "ground_state": {"method": "r²SCAN+rVV10", "program": "dft", "energy_above_hull_meV_per_atom": 89, "magnetic_order": "none"}, "notes_on_the_results": {"notes": ["By Löwdin's projections, S1's p orbital along the axis of Vzz holds 1.58 electrons, and the two across it 1.42 each on average; S2's p orbital along the axis of Vzz holds 1.58 electrons, and the two across it 1.44 each on average; S3's p orbital along the axis of Vzz holds 1.48 electrons, and the two across it 1.51 each on average. These counts move charge from anions to cations, so they compare only between sites with like neighbours, and to about 0.03 electron. In our tests an imbalance of under 0.2 electron followed the gradient poorly.", "At Rh and Sn, a coarser mesh of k-points may change the gradient by up to a quarter, or by 0.04 × 10²¹ V/m² where it is small.", "Where the asymmetry is near 1, Vzz's sign and axis say little."]}, "run_times": {"this_property": ["r²SCAN+rVV10 single point with electric field gradients, 2 runs (10 atoms): 18 s (900 k-points) and 27 s (2,016 k-points) on 16 vCPUs (AMD EPYC).", "r²SCAN+rVV10 single point (10 atoms, 432 k-points): 14 s on 16 vCPUs (AMD EPYC).", "Together these used 16 vCPU-minutes."]}}